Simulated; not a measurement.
{"formula": "Y5In", "space_group": "P4/mmm", "property": "a calculation that gave no result", "of": {"calculation": "magnetocrystalline anisotropy", "settings": {"functional": "r2SCAN", "self-consistent": false}}, "method": {"name": "magnetocrystalline anisotropy, for the crystal as relaxed in r²SCAN", "program": "dft"}, "notes": ["The remaining notes are on the crystal's structure and ground state.", "r²SCAN can give a metal moments that are too large, or that the real one lacks, and can choose the wrong order."], "caution": "The crystal's structure or ground state is in some doubt; see the notes after the results.", "structure": {"cell": {"a": 3.748, "c": 13.286}, "sites": [["Y", "1a", 0, 0, 0], ["Y", "2g", 0, 0, 0.356], ["Y", "2h", 0.5, 0.5, 0.1758], ["In", "1d", 0.5, 0.5, 0.5]], "relaxed_in": "r²SCAN", "starting_structure": "a calculated one from the Alexandria database"}, "ground_state": {"method": "r²SCAN", "program": "dft", "energy_above_hull_meV_per_atom": 55, "magnetic_order": "antiferromagnetic", "kind_of_order_is_decided_in_this_method": false}, "notes_on_the_results": {"notes": ["The anisotropy is not settled, since the spins' response to spin–orbit coupling could not be solved.", "The remaining notes are on the crystal's structure and ground state.", "The magnetic order is undecided, since the lowest states are too close to rank with confidence."]}, "run_times": {"this_calculation": ["r²SCAN single point with force-theorem magnetic anisotropy, stopped by an error, 2 runs (6 atoms, 200 k-points, spin-polarised): 45 to 74 s each on 16 vCPUs."]}}